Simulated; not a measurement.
{"formula": "PrTl3", "space_group": "Pm-3m", "property": "orbital make-up of the electronic states", "method": {"name": "r²SCAN, with Löwdin's projections of the states", "program": "our DFT code", "known_error": "In our tests on 61 crystals, our DFT code and VASP agreed within 0.05 eV on a centre and 1 point on a share nine times in ten, but another choice of orbitals often changes a share by 10 to 60% of itself, and typically moves a centre by 0.1 eV, or by 0.3 for an early metal's d and 0.7 for a metal's p."}, "notes": ["Our DFT code projects the states on free atoms' orbitals, made orthogonal by Löwdin's method, and our own script averages over energy, so counts and shares are approximate.", "A shell's centre is the mean energy of the middle 80% of its filled states, over all its element's atoms, and its marks are the means around their 10% and 90% points. Its count includes its share of the bonds, so a formally empty shell has one too.", "Energies are from the Fermi level, and states are counted down to −17 eV. A shell may have gaps between its marks, so its centre is a mean and needn't be a level. Weight in a distant band can pull a mark far out, and the centre too.", "Densities of states are of both spins, and are converged to about 5%, except beside narrow peaks and in dips. Those at the Fermi level are averaged over about 0.1 eV, so beside a steep edge they take in its tail.", "The rest of the states lies in shells that aren't named, such as most elements' outer s, or in no orbital, as between the atoms. Most metals' empty p shells aren't projected on, so their neighbours' counts and shares take in part of that weight.", "The d shell of Pr is wide enough to take in part of the neighbours' states, so its weight in the filled states and at the Fermi level can be too high.", "These states are calculated without spin–orbit coupling, which would split Tl 6p.", "The remaining notes are on the crystal's structure and ground state.", "Pr is calculated as trivalent, with its 4f electrons held in the core, so their moment and levels are left out. Its PAW file is pslibrary's, regenerated with an added f projector that was set by agreement with VASP.", "The ground state's values with spin–orbit coupling are our DFT code's without it, plus the changes that VASP finds in r²SCAN, since our DFT code can't add it with our PAW files that hold 4f electrons in the core."], "caution": "The crystal's structure or ground state is in some doubt; see the notes after the results.", "structure": {"cell": {"a": 4.819}, "sites": [["Pr", "1a", 0, 0, 0], ["Tl", "3c", 0, 0.5, 0.5]], "relaxed_in": "r²SCAN", "starting_structure": "a measured one from the Crystallography Open Database"}, "values": {"filled_shells": {"Pr 5d": {"electrons_per_atom": 2.3, "centre_eV": -1.94, "lower_mark_eV": -7.1, "upper_mark_eV": -0.2}, "Tl 6s": {"electrons_per_atom": 1.4, "centre_eV": -6.2, "lower_mark_eV": -8.6, "upper_mark_eV": -3.3}, "Tl 6p": {"electrons_per_atom": 1.7, "centre_eV": -2.49, "lower_mark_eV": -7.6, "upper_mark_eV": -0.4}}, "states_at_the_fermi_level_per_eV_per_atom": 0.47, "mean_states_per_eV_per_atom_in_ranges_from_the_fermi_level": {"−1.5 to 0 eV": 0.71, "−0.3 to 0 eV": 0.62, "0 to 0.3 eV": 0.32, "0 to 1.5 eV": 0.4}, "shares_at_the_fermi_level_percent": {"Tl 6p": 50, "Pr 5d": 36, "Tl 6s": 11, "the rest": 3}, "states_at_the_fermi_level_per_eV_per_atom_of_its_element": {"Pr 5d": 0.68, "Tl 6s": 0.067, "Tl 6p": 0.32}}, "ground_state": {"method": "r²SCAN", "program": "our DFT code", "energy_above_hull_meV_per_atom": 0, "magnetic_order_without_4f_moments": "none"}, "notes_on_the_results": {"notes": ["Within 1.5 eV of the Fermi level the density of states, per eV and atom and averaged over about 0.1 eV, is highest (0.92) at −1.00 eV. It stays above half of that from −1.63 to +0.03 eV, which reaches beyond those 1.5 eV. Within 1.5 eV of the Fermi level it is lowest (0.27) at +0.25 eV.", "The remaining notes are on the crystal's structure and ground state.", "Learned potentials relaxed some other structures of this formula and put them higher, and DFT didn't calculate them, so one may still be lower.", "Spin–orbit coupling takes the ground state's density of states at the Fermi level from 0.47 to 0.59 per eV per atom."]}, "run_times": {"this_property": ["Our DFT code, r²SCAN single point with density of states (4 atoms, 8×8×8 k-mesh, 14×14×14 k-mesh for the density of states): 9 s on 4 vCPUs (AMD EPYC)."]}}